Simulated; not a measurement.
{"formula": "CdC7H2O6·3H2O", "space_group": "P1", "property": "band gap under pressure", "method": {"name": "r²SCAN, from cells of slightly less and more volume with the shape and atoms relaxed, at 0 K", "program": "dft", "known_error": "In our tests of r²SCAN on nine mostly stiff crystals without moments, the gap's dE/d ln V was on average 1.0 eV from the measured one and its dE/dP 7 meV per GPa, though a soft crystal's error per GPa can be many times that."}, "notes": ["The remaining notes are on the crystal's structure and ground state.", "The gap in r²SCAN is typically 20 to 30% too narrow, by our tests."], "structure": {"cell": {"a": 5.35, "b": 6.273, "c": 8.14, "alpha": 97.94, "beta": 105.17, "gamma": 110.21}, "sites": [["Cd", "1a", -0.007, -0.0023, -0.0055], ["H", "1a", 0.0272, 0.4537, 0.5023], ["H", "1a", 0.0797, 0.4461, 0.9478], ["H", "1a", 0.3439, 0.1763, 0.7416], ["H", "1a", 0.3877, 0.1772, 0.559], ["H", "1a", 0.3712, 0.755, 0.8259], ["H", "1a", 0.4959, 0.5662, 0.7884], ["H", "1a", 0.6671, 0.9651, 0.5878], ["H", "1a", 0.7989, 0.292, 0.7973], ["C", "1a", 0.2953, 0.8219, 0.2544], ["C", "1a", 0.5007, 0.724, 0.3416], ["C", "1a", 0.6772, 0.8168, 0.5097], ["C", "1a", 0.6815, 0.2567, 0.1595], ["C", "1a", 0.6944, 0.4524, 0.2962], ["C", "1a", 0.8804, 0.5347, 0.4622], ["C", "1a", 0.8811, 0.7252, 0.5816], ["O", "1a", 0.0524, 0.8097, 0.7366], ["O", "1a", 0.1384, 0.7182, 0.097], ["O", "1a", 0.3001, 1.0039, 0.3409], ["O", "1a", 0.4566, 0.2694, 0.681], ["O", "1a", 0.4712, 0.1684, 0.0223], ["O", "1a", 0.504, 0.5416, 0.2355], ["O", "1a", 0.5422, 0.7238, 0.8559], ["O", "1a", 0.8911, 0.2033, 0.1984], ["O", "1a", 0.9878, 0.2983, 0.8562]], "relaxed_in": "r²SCAN", "starting_structure": "a measured one from the Crystallography Open Database"}, "values": {"gap_slope_with_pressure_meV_per_GPa": -65.2, "gap_slope_with_log_volume_eV": 1.31, "least_direct_gap_slope_with_log_volume_eV": 1.22, "hydrostatic_bulk_modulus_GPa": 20.0}, "ground_state": {"method": "r²SCAN", "program": "dft", "energy_above_hull_meV_per_atom": 148, "band_gap_eV": 3.22, "magnetic_order": "none"}, "notes_on_the_results": {"notes": ["With 2% less and more volume (steps of 0.02 in ln V), and the shape and atoms relaxed, the pressure changes by +0.44 and −0.36 GPa, which is a bulk modulus of 20.0 GPa. Each 1% of volume changes a by 0.30%, b by 0.27% and c by 0.40%, and the angles too.", "The r²SCAN gap changes by −27 meV when squeezed and by +26 meV when stretched, so dE/d ln V is 1.31 eV and dE/dP is −65.2 meV per GPa.", "The least direct gap changes by −26 meV when squeezed and by +23 meV when stretched, so its dE/d ln V is 1.22 eV and its dE/dP is −61.1 meV per GPa."]}, "run_times": {"this_property": ["r²SCAN relaxation in a fixed cell, 11 runs (25 atoms, 168 k-points): from 21 s (1 step) to 94 s (8 steps) on 16 vCPUs, summing to 11 min.", "r²SCAN single point with band energies, 3 runs (25 atoms, 48 k-points, bands at 95 k-points): 15 to 23 s each on 16 vCPUs, summing to 59 s.", "Together these used 3.3 vCPU-hours."]}}